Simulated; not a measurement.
{"film": "amorphous In–Ga oxide (In:Ga = 3:1)", "defect": "an oxygen vacancy", "method": "Plane-wave PAW DFT in VASP 6.6.1, with the potentials In_d, Ga_d_GW, Zn, O and H, at 450 eV, in a periodic amorphous cell of about 72 metal atoms, made self-consistent at the one k-point (¼, ¼, ¼). Each run begins with a rough one in PBEsol, which in a charged cell gives a BRMIX warning, as it starts from neutral atoms. Every run is a single point at a structure that r²SCAN relaxed in our DFT code, in a cell that a learned potential had quenched. A defect's structure is a minimum from a search about one site. It needn't be the lowest there, nor its charge the stable one. The cell has one defect for about 100 O, and a uniform background cancels any charge. Its O are matched to the perfect film's by the least movement, which also names any vacant site, and a distance from the defect is from the nearest of that site and its H. r²SCAN and LAK are meta-GGAs, and HSE06 is a screened hybrid. A shift is a core electron's binding energy, as XPS sees it, less its element's mean in the perfect cell. An initial-state shift has no hole, and is that of the depth of r²SCAN's 1s level, for the metals too. A shift with the hole comes from the cost in total energy of taking an electron from one atom's O 1s, In 3d, Ga 2p or Zn 2p shell and out of the cell, while the valence electrons relax, without spin, and the atoms and the other core electrons are held. That cost less the 1s level's depth is set against its mean over eight O, or two atoms of that metal, drawn at random from the perfect cell, and the difference is added to the initial-state shift. A defect's cell is aligned with the perfect one on the levels of the half of the atoms that lie furthest from the defect. The atoms described are any hydroxyl's O, the nearest metal to any H on metal and, where electrons are trapped, the nearby metal or pair of metals whose spheres gain most s electrons in r²SCAN. Beside an H, those must also match the metals that hold the electrons in our DFT code. If that leaves no O or no metal, the most changed one is added, which is that within 4 Å whose 1s level the defect moves most, up or down. In, Ga and Zn count as bonded to O within 2.65, 2.35 and 2.5 Å, and to H within 2.45, 2.2 and 2.25, and H to O within 1.3.", "film's_making": "The film is modelled by 8 cubic, periodic and stoichiometric cells of 180 atoms, with no surface and no hydrogen of their own. A learned potential cooled each from a melt, at 10 K/ps from 1,900 to 700 K, at no pressure. r²SCAN relaxed the cells to zero pressure, though a cube keeps a shear stress of about 1 GPa, and aged them: it put a vacancy (neutral, and +2) or a proton at each O, or a hydride beside each metal atom, relaxed, undid that and relaxed again, and kept any form that was over 0.04 eV lower with no O–O or metal–metal bond. A wider search can still find lower ones. A sputtered or ALD film isn't made so, and its structure may differ.", "known_errors": "An initial-state shift can have the wrong sign beside a defect: in our first 450 or so defects, r²SCAN's hole added 0.4 to 1.0 eV at a hydroxyl, and took 0.3 to 1.0 eV from a metal with trapped electrons, 0.2 ± 0.1 from a hydride's metal and 0.1 ± 0.2 from an O beside a vacancy. Beside a charged defect that was alone, with no free carriers, the shifts would be roughly 0.2 eV higher for each positive charge and lower for each negative one, which can be 100% of them, and that isn't added. The few drawn atoms leave the zero of the shifts with a hole unsure by about 0.04 eV, or 8% of a shift of 0.5 eV. In five defects' cells, a cutoff of 600 eV or four k-points moved r²SCAN's shifts by at most 0.01 eV, or 2% of their mean size. Between gases, such shifts were within about 5% of those of PySCF with all electrons, though each metal had only two or three gases. No larger cell was tried, and no second code has repeated a film.", "lab_check": "Against hydroxyls' measured O 1s shifts in eight crystalline hydroxides and oxyhydroxides, r²SCAN's were 14% (0.16 eV) off on average, mostly too small, which passes our bar of 25%. LAK's and HSE06's were 12% off. In amorphous InGaZnO₄, ZnGa₂O₄ and ZnAl₂O₄, seven separations of O 1s from a metal's line, less the same in that metal's own oxide, were 92% (0.23 eV) off in r²SCAN, which misses that bar, though the sources themselves scatter by 0.1 to 0.3 eV. The shifts of metal–metal bonds in GaSe and InSe had the right sign and were 33% too small, but are too few for a test. No shift at a vacancy or a hydride was checked.", "series": "XPS shifts: oxygen vacancies in amorphous In–Ga oxide (In:Ga = 3:1)", "cell": {"name": "cell 1, site 98", "atoms_with_no_defect": "In54 Ga18 O108", "side_Å": 13.27, "film's_density_g/cm³": 6.51}, "charge": "+2", "metals_about_the_vacant_site_in_the_perfect_film": "In3Ga", "atoms_within_4_Å_of_the_defect_or_described_below,_by_their_numbers_in_this_cell,_xyz_in_Å": "the vacant site: 0.00 0.00 0.00; O 79: -0.07 2.03 -0.39; In 21: -1.42 -1.29 -1.14; Ga 66: -1.32 1.60 0.99; In 36: 1.58 1.14 -1.26; O 120: 0.69 -0.27 2.21; O 177: -1.94 -0.08 1.45; O 176: 0.24 -2.40 -0.54; In 41: 1.24 -2.10 1.32; O 88: -2.40 0.49 -1.56; O 152: 2.73 0.91 0.82; Ga 69: 1.60 1.36 2.31; O 138: -0.17 2.31 2.30; O 113: 0.42 0.87 -3.21; O 82: 2.58 -0.31 -2.30; In 6: -1.00 -0.95 3.25; O 178: -2.67 -2.45 0.01; O 170: -1.02 -1.55 -3.13; O 133: 2.97 -2.14 0.21; O 155: -0.46 -2.82 2.38; O 128: -2.78 2.62 0.51", "atoms": [{"line": "O 1s of atom 177", "is": "the most changed O within 4 Å", "neighbours_(and_how_many_O_each_metal_has)": "Ga at 1.86 Å (4 O), In at 2.13 Å (5 O), In at 2.21 Å (5 O)", "from_the_defect_Å": 2.43, "in_the_perfect_film": "Ga at 1.92 Å (5 O), In at 2.08 Å (5 O), In at 2.11 Å (5 O)", "moved_from_there_Å": 0.33, "initial-state_shift_in_r²SCAN_eV": 0.62, "of_which_the_change_from_the_perfect_film_eV": 0.66, "shift_with_the_hole_eV": {"r²SCAN": 0.59, "LAK": 0.63, "HSE06": 0.6}}, {"line": "In 3d of atom 21", "is": "the most changed metal within 4 Å", "neighbours": "O at 2.05, 2.05, 2.08 and 2.08 Å; nearest metal In at 3.38 Å", "from_the_defect_Å": 2.23, "in_the_perfect_film": "O at 2.05, 2.08, 2.11, 2.14 and 2.14 Å; nearest metal Ga at 3.26 Å", "moved_from_there_Å": 0.14, "initial-state_shift_in_r²SCAN_eV": 0.48, "of_which_the_change_from_the_perfect_film_eV": 0.78, "shift_with_the_hole_eV": {"r²SCAN": 0.45, "LAK": 0.44, "HSE06": 0.5}}], "other_atoms_within_4_Å": {"columns": "the atom (and its neighbours), its distance from the defect in Å, its initial-state shift in r²SCAN, and the change in that from the perfect film, in eV", "rows": ["O 79 (In2Ga, was In2Ga2) 2.07 0.65 0.36", "Ga 66 (4 O, was 5 O) 2.30 0.57 0.33", "In 36 (5 O, was 6 O) 2.32 0.72 0.55", "O 120 (In2Ga) 2.33 0.05 0.37", "O 176 (In2Ga, was In3Ga) 2.47 0.21 0.55", "In 41 (5 O, was 6 O) 2.77 -0.13 0.18", "O 88 (In2Ga) 2.90 0.38 0.38", "O 152 (In3Ga) 2.99 0.49 0.00", "Ga 69 (5 O) 3.12 0.27 -0.01", "O 138 (Ga4) 3.27 0.96 0.30", "O 113 (In4) 3.35 0.10 0.00", "O 82 (In4) 3.47 -0.21 0.16", "In 6 (5 O) 3.53 0.46 0.26", "O 178 (In4) 3.62 0.49 0.14", "O 170 (In3) 3.64 0.03 0.07", "O 133 (In4) 3.67 -0.19 0.04", "O 155 (In4) 3.72 0.12 0.31", "O 128 (InGa2) 3.86 0.42 0.41"]}, "initial-state_shifts_in_r²SCAN_of_the_cell's_107_O": {"mean_change_from_the_perfect_film_of_the_14_within_4_Å_eV": 0.27, "greatest_eV": {"here": 1.26, "at_the_same_sites_in_the_perfect_film": 1.23}, "number_over_+0.8_eV": {"here": 3, "at_the_same_sites_in_the_perfect_film": 3}}, "rough_addition_to_the_shifts_beside_the_defect_if_it_were_alone,_with_no_background_or_free_carriers,_as_a_point_charge_in_the_film's_calculated_static_permittivity_eV": 0.34, "mean_seconds_for_one_hole_on_16_vCPUs,_with_the_last_two_starting_from_r²SCAN's_orbitals": {"the start in PBEsol": 248, "r²SCAN": 370, "LAK": 592, "HSE06": 2560}, "run_times": ["r²SCAN ground state, with core levels and field gradients, in VASP, 2 runs (179 to 180 atoms): 612 to 640 s each on 16 vCPUs (AMD EPYC, Intel Xeon).", "single points with a core hole in r²SCAN, then LAK, then HSE06, in VASP, 2 runs (179 atoms): 3,689 to 3,854 s each on 16 vCPUs (AMD EPYC, Intel Xeon).", "LAK ground state, with core levels and field gradients, in VASP (179 atoms): 838 s on 16 vCPUs (Intel Xeon).", "HSE06 ground state, with core levels and field gradients, in VASP (179 atoms): 3,345 s on 16 vCPUs (AMD EPYC)."]}